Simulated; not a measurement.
{"material": "amorphous Si₇₇Al₂₃ oxynitride with 28% N", "family": "silicate glasses and oxynitrides", "design": {"base": "Si", "second": "Al", "second_percent": 23, "third": null, "third_percent": 0, "fourth": null, "fourth_percent": 0, "nitrogen": 28}, "nominal_atomic_percent": {"Al": 8.67, "N": 17.45, "O": 44.87, "Si": 29.02}, "method": "One cell of this glass, which learned potentials quenched from the melt and DFT then relaxed. One cell's values scatter about the glass's. Springs kept the hot anions from pairing. So fast a quench leaves more disorder than a real glass has, and the composition may really crystallise or unmix. VASP then calculated the cells in r²SCAN+rVV10 at one k-point, without spin. A cell counts as relaxed if no force is over 0.15 eV/Å. A learned potential proposes how the ions follow a strain or a field, and directions in which it slides are pinned. That can leave one cell's modulus a fifth too high. The moduli are Voigt's averages, an upper bound. Neighbours are counted within 1.32 times the cation's usual distance to its three nearest anions, and their means are over the cations. The mean bond length averages each kind of bond's median. The formation energy is from the elements' crystals and molecules, whose runs had their own cutoff and k-meshes, with no correction. The electrons' responses are plain r²SCAN's. The spectrum is of independent electrons on a finer mesh, with the empty bands raised by HSE06's shift. Tauc's line is fitted where α is 30,000 to 200,000 per cm, and no gap is given where it ends well below the cells' lowest transitions. The index is at 633 nm, from ε∞ in a finite field, with that spectrum's dispersion.", "check_against_measurements": {"summary": "Against measurements on dense films and bulk glasses of oxides and oxynitrides, this method's mean error, and its root-mean-square error in a change, were: density 1% low and 5% (45 cases); Young's modulus 18% low and 21% (29 cases); index 1% high and 3% (34 cases); dielectric constant κ 3% low and 37% (76 cases); Tauc gap 13% low and 23% (31 cases, and 1 with no value). Over amorphous materials of all sorts, they were 1% high and 2% for 50 bond lengths, and 1% high and 13% for 53 coordination numbers. No formation energy or thermal conductivity was compared.", "properties": {"density": {"bar": "met", "least_change_taken_as_resolved": "12%"}, "Young's modulus": {"bar": "missed, with an error in a change of 21% (23% among films), against a bar of 11% and 64% for predicting no change", "least_change_taken_as_resolved": "26%"}, "refractive index": {"bar": "missed, with an error in a change of 4.1% among films, against a bar of 3.5% and 19% for predicting no change", "least_change_taken_as_resolved": "7%"}, "dielectric constant κ": {"bar": "missed, with an error in a change of 37% (45% among films), against a bar of 15% and 90% for predicting no change", "least_change_taken_as_resolved": "57%"}, "Tauc gap": {"bar": "missed, with an error in a change of 23%, against a bar of 9% and 39% for predicting no change", "least_change_taken_as_resolved": "26%"}, "mean bond length": {"bar": "missed, with an error in a change of 2.7% among films, against a bar of 2% and 22% for predicting no change", "least_change_taken_as_resolved": "4%"}, "mean coordination number": {"bar": "missed, with an error in a change of 13% (15% among films), against a bar of 10% and 69% for predicting no change", "least_change_taken_as_resolved": "17%"}}}, "atoms_in_the_cell": {"Al": 9, "N": 17, "O": 44, "Si": 28}, "density_g_per_cm3": 2.769, "youngs_modulus_gpa": 140.45, "mean_coordination": 4.0, "mean_bond_length_angstrom": 1.711, "formation_energy_ev_per_atom": -2.38, "static_dielectric_constant": 6.257, "refractive_index": 1.708, "tauc_gap_ev": 4.996, "bulk_modulus_gpa": 89.398, "shear_modulus_gpa": 56.717, "electronic_dielectric_constant": 2.861, "hse06_gap_between_levels_at_gamma_ev": 3.813, "failures": [], "structure_from_the_learned_potential": {"cubic_cell_side_angstrom": 10.587, "positions_angstrom": {"Al": [[5.187, 5.026, 5.12], [0.08, 2.319, 5.706], [2.239, 3.892, 5.2], [6.287, 0.579, 8.424], [9.398, 4.576, 4.579], [10.25, 7.519, 2.975], [1.778, 9.16, 3.108], [8.624, 9.94, 8.478], [0.65, 0.457, 7.745]], "N": [[10.41, 9.536, 3.336], [7.694, 3.439, 8.207], [8.815, 2.77, 5.633], [2.969, 1.347, 0.083], [5.182, 2.017, 8.602], [5.809, 9.906, 7.26], [2.329, 0.148, 7.387], [10.374, 9.754, 8.596], [3.932, 3.674, 4.286], [5.747, 9.57, 4.21], [6.414, 1.76, 4.016], [4.242, 0.912, 5.393], [5.71, 3.474, 6.092], [0.768, 4.913, 8.594], [10.447, 2.302, 7.71], [1.445, 7.425, 2.827], [5.762, 6.519, 4.497]], "O": [[7.358, 10.51, 9.757], [1.182, 5.666, 0.683], [6.031, 7.085, 7.35], [5.117, 5.786, 0.072], [2.436, 5.167, 6.369], [3.14, 5.979, 8.798], [7.489, 8.076, 2.952], [6.828, 10.577, 1.846], [7.749, 8.289, 5.362], [4.148, 8.599, 6.124], [2.416, 2.976, 2.08], [3.757, 3.746, 10.143], [6.96, 3.862, 0.101], [4.41, 9.702, 0.229], [1.861, 10.019, 4.765], [2.503, 10.062, 1.921], [9.366, 6.954, 1.632], [8.639, 6.311, 6.784], [9.541, 6.41, 4.389], [4.349, 8.164, 8.907], [0.453, 3.957, 4.854], [6.99, 5.863, 1.737], [3.259, 7.391, 0.781], [2.436, 2.736, 8.308], [0.78, 2.812, 10.331], [5.15, 3.849, 1.954], [9.175, 10.263, 1.037], [7.397, 8.299, 0.454], [10.303, 8.429, 5.769], [0.537, 1.244, 1.789], [1.866, 2.112, 5.438], [8.981, 1.249, 3.312], [7.575, 5.971, 9.172], [3.111, 5.415, 2.447], [4.579, 0.854, 2.345], [8.327, 3.836, 3.428], [10.401, 7.222, 9.669], [5.306, 4.725, 8.289], [10.368, 0.496, 5.852], [8.076, 8.383, 8.183], [8.023, 0.888, 7.622], [1.337, 7.401, 7.642], [9.426, 4.673, 10.27], [1.962, 8.856, 9.776]], "Si": [[2.628, 0.673, 5.9], [9.904, 0.318, 2.333], [4.289, 5.114, 9.465], [9.036, 7.401, 5.645], [3.468, 8.493, 10.204], [8.7, 2.387, 7.338], [7.977, 4.463, 9.579], [6.517, 7.958, 4.264], [3.652, 3.918, 2.567], [5.917, 0.322, 3.127], [0.707, 8.356, 8.872], [3.675, 0.219, 1.155], [5.031, 9.97, 5.722], [5.955, 3.354, 7.775], [0.19, 9.778, 5.012], [2.211, 6.505, 1.654], [7.543, 6.94, 7.901], [5.066, 2.376, 4.956], [5.052, 8.382, 7.496], [1.912, 5.881, 7.736], [0.939, 3.23, 8.753], [3.639, 2.297, 9.368], [1.637, 2.1, 0.93], [0.119, 5.672, 10.034], [7.792, 7.23, 1.624], [8.036, 2.368, 4.076], [6.029, 4.828, 1.015], [7.634, 9.882, 0.666]]}}, "structure_relaxed_by_dft": {"cubic_cell_side_angstrom": 10.574, "positions_angstrom": {"Al": [[5.199, 5.014, 5.104], [0.076, 2.324, 5.683], [2.233, 3.893, 5.193], [6.269, 0.573, 8.419], [9.377, 4.569, 4.567], [10.248, 7.505, 2.97], [1.796, 9.143, 3.123], [8.605, 9.926, 8.455], [0.642, 0.475, 7.729]], "N": [[10.409, 9.522, 3.335], [7.689, 3.448, 8.198], [8.797, 2.776, 5.619], [2.956, 1.338, 0.077], [5.174, 2.017, 8.596], [5.81, 9.886, 7.243], [2.321, 0.162, 7.394], [10.359, 9.764, 8.592], [3.926, 3.661, 4.289], [5.735, 9.551, 4.192], [6.409, 1.748, 4.018], [4.23, 0.9, 5.384], [5.71, 3.464, 6.085], [0.755, 4.924, 8.586], [10.434, 2.311, 7.691], [1.456, 7.414, 2.842], [5.751, 6.504, 4.458]], "O": [[7.348, 10.491, 9.739], [1.19, 5.657, 0.69], [6.025, 7.064, 7.326], [5.11, 5.776, 0.091], [2.425, 5.164, 6.368], [3.126, 5.985, 8.806], [7.498, 8.069, 2.935], [6.81, 10.564, 1.829], [7.734, 8.274, 5.346], [4.133, 8.582, 6.116], [2.405, 2.968, 2.08], [3.742, 3.742, 10.143], [6.947, 3.846, 0.101], [4.42, 9.693, 0.242], [1.862, 10.004, 4.774], [2.499, 10.056, 1.93], [9.377, 6.95, 1.613], [8.627, 6.285, 6.772], [9.528, 6.398, 4.374], [4.37, 8.143, 8.909], [0.449, 3.963, 4.841], [7.005, 5.842, 1.736], [3.269, 7.385, 0.79], [2.435, 2.758, 8.287], [0.772, 2.808, 10.31], [5.148, 3.828, 1.96], [9.163, 10.234, 1.04], [7.383, 8.276, 0.44], [10.285, 8.416, 5.766], [0.526, 1.248, 1.785], [1.861, 2.114, 5.421], [8.968, 1.234, 3.311], [7.562, 5.966, 9.172], [3.114, 5.4, 2.447], [4.57, 0.87, 2.347], [8.318, 3.828, 3.404], [10.395, 7.232, 9.665], [5.285, 4.721, 8.284], [10.347, 0.505, 5.84], [8.079, 8.363, 8.163], [8.01, 0.897, 7.61], [1.338, 7.413, 7.632], [9.415, 4.678, 10.282], [1.975, 8.856, 9.765]], "Si": [[2.618, 0.67, 5.9], [9.894, 0.307, 2.335], [4.276, 5.111, 9.468], [9.021, 7.384, 5.635], [3.478, 8.483, 10.198], [8.687, 2.395, 7.323], [7.974, 4.457, 9.577], [6.509, 7.941, 4.238], [3.649, 3.903, 2.572], [5.909, 0.322, 3.118], [0.709, 8.37, 8.863], [3.669, 0.225, 1.157], [5.027, 9.949, 5.709], [5.947, 3.356, 7.77], [0.185, 9.765, 5.01], [2.219, 6.501, 1.665], [7.534, 6.921, 7.891], [5.058, 2.359, 4.956], [5.05, 8.366, 7.485], [1.905, 5.888, 7.732], [0.933, 3.24, 8.735], [3.628, 2.296, 9.352], [1.628, 2.097, 0.923], [0.119, 5.68, 10.034], [7.798, 7.213, 1.61], [8.024, 2.363, 4.063], [6.027, 4.812, 1.026], [7.62, 9.86, 0.66]]}}, "run_times": ["melt and quench on the learned potential PET-MAD-S 1.6 (with VASP's single points, to correct its pressure), 6 runs (98 to 101 atoms): 5,594 to 6,881 s each on 4 vCPUs (AMD EPYC).", "r²SCAN+rVV10 relaxation in VASP, 6 runs (98 to 101 atoms): 273 to 425 s each on 16 vCPUs (AMD EPYC).", "r²SCAN response to a field in VASP, 4 runs (98 to 101 atoms): 902 to 1,259 s each on 16 vCPUs (AMD EPYC).", "r²SCAN+rVV10 force constants in VASP, 4 runs (98 to 101 atoms): 376 to 1,197 s each on 16 vCPUs (AMD EPYC, Intel Xeon).", "r²SCAN+rVV10 elastic constants in VASP, 6 runs (98 to 101 atoms): 673 to 1,253 s each on 16 vCPUs (AMD EPYC).", "HSE06 levels in VASP, 4 runs (98 to 101 atoms): 85 to 159 s each on 16 vCPUs (AMD EPYC, Intel Xeon).", "r²SCAN optical spectrum in VASP, 4 runs (98 to 101 atoms): 557 to 696 s each on 16 vCPUs (AMD EPYC, Intel Xeon)."]}